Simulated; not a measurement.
{"reaction": "[Fe(H₂O)₆]³⁺ + C₃H₃N₂⁻ ⇌ [Fe(C₃H₄N₂)(OH)(H₂O)₄]²⁺ + H₂O", "what": "Binding of C₃H₃N₂⁻, to give Fe(III) with 1 × pyrazole, at a net charge of +2", "ligand": {"name": "pyrazole", "as_a_neutral_molecule": "C₃H₄N₂", "SMILES_without_its_movable_protons,_and_with_its_donors_numbered": "c1cc[n-:1][n:2]1"}, "about": "An equilibrium in water at 25 °C and infinite dilution, of the sort that decides what wet etches, cleans and polishes dissolve and keep in solution. A complex here has one central atom, and is given in its lowest form found, with whatever number of bound waters that has. Ions and ligands are crossed to fill series, so many of these species would really precipitate, polymerise or react further, or form too slowly to be seen, and none of that is considered.", "series": ["Binding of C₃H₃N₂⁻, to give M(III) with 1 × pyrazole, at a net charge of +2", "Binding of L, with a charge of −1, to give Fe(III) with 1 × L, at a net charge of +2", "Binding of C₃H₃N₂⁻, to give Fe(III) with n × pyrazole, at a net charge of +3 − n"], "method": {"solvent": "There are two models of the water, both inside a continuum. The fuller one gives each solute 12 explicit outer waters, beyond any that are bound to its centre. The other has no outer waters. The continuum has no hydrogen bonds, and hydrates small or highly charged ions too weakly, so without outer waters a reaction that neutralises charge is often too favourable by many powers of ten.", "structures": "The learned potential OrbMol-v2, with a cheap continuum and corrections from DFT, searched the number of bound waters, the donors, the protons' places, the shape and the conformation. The lowest forms were then relaxed in B3LYP-D4 by PySCF, in C-PCM water with SMD's radii, with def2-SVP on H to F, def2-TZVP on heavier atoms (less the main groups' f functions), and diffuse functions on N, chalcogens and halogens. They were ranked by their free energy in ωB97M-V, the main method, less 8 kJ/mol for each bound water, which is our estimate of its gain from outer waters. The lowest was given outer waters, as were any close second and any likely form with one or two more bound waters, which may last only among outer ones. The lowest of those was then taken, by that method and the potential's vibrations, or by DFT's own where those were in doubt. It's used in every method. The model with no outer waters uses the form from which that cluster was begun, which needn't be its own lowest. Except under its clusters, a species is described below as it is with no outer waters.", "outer_waters": "The learned potential searched about 250 arrangements of the outer waters on that form, and B3LYP-D4 relaxed the whole of the likeliest cluster in which the solute keeps its protons and ligands. Its vibrations are from one-sided differences of DFT's forces, less the potential's estimate of their anharmonic error. A solute X has the chemical potential of X(H₂O)₁₂, less that of (H₂O)₁₂ at a twelfth of the liquid's concentration. One minimum so stands for the liquid's many arrangements. Bound waters may come off as it relaxes, which leaves more than 12 outer ones, and those further ones are subtracted at water's own chemical potential. The solute's conformation isn't searched again among the waters, so it may keep an inner hydrogen bond that they would really open. A free ligand, or an ion with only water's ligands, usually has the mean of two or three independent searches. Any CCSD(T) value with outer waters is ωB97M-V's, plus what CCSD(T) changes in the reaction without them, in which each proton is for this counted as H₃O⁺ less H₂O. There is none if a species has another form among the waters.", "free_energies": "All methods share the terms for nuclear motion: a rigid rotor with B3LYP-D4's unscaled harmonic vibrations, from differences of its forces, with Grimme's free-rotor entropy for modes under about 100 cm⁻¹. Small imaginary wavenumbers, which waters' nearly free turns often give, count as real. The terms include the spin's multiplicity and the symmetry number, which for a complex and its clusters is that of its donors on the nearest ideal polyhedron, halved if it's chiral and its ligand isn't. A linear complex has the whole molecule's, if that is larger. Other forms, conformers and orbital degeneracy aren't counted. Solutes are at 1 mol/L, and water is the pure liquid.", "stand_ins": "So it searched again, with a closed-shell element standing in for the centre, for the forms of [Fe(C₃H₄N₂)(OH)(H₂O)₄]²⁺. DFT relaxed both results with the real element, and the second was taken if it was clearly lower or a new form.", "energies": "Final energies are single points by PySCF, in the def2-TZVPD basis with density fitting, in SMD's continuum of water at 25 °C, with SMD18's radii for Br and I and at least 2 Å for each metal. Elements past Kr have def2's scalar-relativistic core potentials, and there is no other relativity, no spin–orbit coupling and no counterpoise correction. The second continuum is C-PCM, with 1.2 times the van der Waals radii (1.32 Å for H, and at least 2.4 Å for metals) and no surface tensions. The values in a vacuum are on the same structures. There most ions with two or more negative charges don't bind their last electrons, which only the basis holds in. Open shells are unrestricted. Several fillings of the centre's open shell were tried where its levels lie close.", "water": "With outer waters, a water molecule's chemical potential is the step from (H₂O)₁₂ to (H₂O)₁₃, by the means of about 16 searches of each. Without them, it's that of one molecule in the continuum, at 55.34 mol/L.", "properties": "Charges, spins and Wiberg's bond orders are of ωB97M-V's orbitals in SMD, in intrinsic atomic orbitals that are built on the free atoms' Hartree–Fock orbitals. The frontier levels are that calculation's too, where the lowest empty one is often a diffuse state, and the dipole is about the centre of mass.", "tests": "Of 464 species that were searched again with twice the starts, 13 came out over 14 kJ/mol lower with outer waters, which is 2.5 powers of ten in a constant, and 13 as much higher. The largest fall was 25 kJ/mol. Of 925 searches of outer waters on ions that had several, 1 ended over 25 kJ/mol above their middle one, or the lower of two. Such a stray is left out, but wouldn't be noticed in a complex with a ligand, which nearly always has only one. In 189 reactions with no outer waters, ωB97M-V/def2-QZVPPD was 2.9 kJ/mol from the main method on average (4.2% of their free energies' mean size). In 189 reactions with no outer waters, ωB97M-V by Psi4 was 0.9 kJ/mol from the main method on average (1.3% of their free energies' mean size).", "runs": "The runs below include those on rival forms, whose warnings needn't apply to the forms that are used."}, "results": [{"model": "with 12 outer waters", "equation": "[Fe(H₂O)₆]³⁺ + C₃H₃N₂⁻ ⇌ [Fe(C₃H₄N₂)(OH)(H₂O)₄]²⁺ + H₂O", "known_error": "Against 553 binding constants that were measured, or follow from measured constants, ωB97M-V's values with 12 outer waters were 2.5 powers of ten off on average (50% of their mean size), with a mean error of +1.8. The other methods' average misses were: PBE0-D3(BJ) 3.3, r²SCAN-D4 2.9, CCSD(T) 2.5 (on 131). Between like-charged cases that differ only in the ion or the ligand, the 2741 changes were off by 67% of their measured mean size, and 92% of the 1754 of a power of ten or more had the right sign. Within one oxidation state, the 2708 changes were off by 67% of their measured mean size, and 92% of the 1736 of a power of ten or more had the right sign. The check of ωB97M-V, whose marks were 2 powers of ten, 50% and 85%, was missed. For the 270 with a ligand that we class, like this one, as binding by one donor, the mean error was +0.3, with a standard deviation of 1.9. For the 51 with this case's charges, the mean error was +0.3, with a standard deviation of 2.1. For the 19 with this ion, the mean error was +2.4, with a standard deviation of 4.2. Too few have this ligand to give an error for those.", "scatter": "Independent searches of one solute's outer waters scatter by about 6 kJ/mol, which here is a standard deviation of about 1.3 in the value.", "log₁₀ K of binding": {"ωB97M-V": 13.8, "PBE0-D3(BJ)": 13.2, "r²SCAN-D4": 12.6}, "agreement": "The 3 methods agree in sign, and span 1.2, or 9% of ωB97M-V's value. They share the structures and the model of the water, whose errors aren't in that spread."}, {"model": "with no outer waters", "equation": "[Fe(H₂O)₆]³⁺ + C₃H₃N₂⁻ ⇌ [Fe(C₃H₄N₂)(OH)(H₂O)₄]²⁺ + H₂O", "known_error": "Against 553 binding constants that were measured, or follow from measured constants, ωB97M-V's values with no outer waters were 9.3 powers of ten off on average (185% of their mean size), with a mean error of +9.3. The other methods' average misses were: PBE0-D3(BJ) 10.0, r²SCAN-D4 10.1, LC-ωPBE-D3(BJ) 10.4, CCSD(T) 9.1 (on 188). Between like-charged cases that differ only in the ion or the ligand, the 2741 changes were off by 121% of their measured mean size, and 93% of the 1754 of a power of ten or more had the right sign. Within one oxidation state, the 2708 changes were off by 120% of their measured mean size, and 93% of the 1736 of a power of ten or more had the right sign. The check of ωB97M-V, whose marks were 2 powers of ten, 50% and 85%, was missed. For the 270 with a ligand that we class, like this one, as binding by one donor, the mean error was +6.9, with a standard deviation of 5.1. For the 51 with this case's charges, the mean error was +10.5, with a standard deviation of 5.4. For the 19 with this ion, the mean error was +18.2, with a standard deviation of 9.7. Too few have this ligand to give an error for those.", "log₁₀ K of binding": {"ωB97M-V": 29.4, "PBE0-D3(BJ)": 31.0, "r²SCAN-D4": 31.5, "LC-ωPBE-D3(BJ)": 32.3}, "agreement": "The 4 methods agree in sign, and span 2.9, or 10% of ωB97M-V's value. They share the structures and the model of the water, whose errors aren't in that spread.", "in_another_continuum": {"ωB97M-V in C-PCM": 38.2}}], "free_energy's_parts_kJ_per_mol": {"ωB97M-V energy in a vacuum": -1477.2, "ωB97M-V SMD solvation": 1296.3, "B3LYP-D4 nuclear motion, with spin and symmetry": 13.0, "total with no outer waters": -167.8, "ωB97M-V change to the model with outer waters": 88.8, "total with 12 outer waters": -79.0}, "species": [{"species": "[Fe(H₂O)₆]³⁺", "spin": "sextet", "spins_tried": ["sextet"], "ωB97M-V_⟨S²⟩": 8.754, "coordination_number": 6, "shape": "octahedral", "bonds_to_the_centre": [{"donor": "H₂O", "B3LYP-D4_lengths_Å": [2.031, 2.032, 2.033, 2.034, 2.035, 2.036], "ωB97M-V_bond_orders": [0.27, 0.26, 0.27, 0.27, 0.27, 0.27]}], "ωB97M-V_charges_e": {"Fe": 2.03, "H₂O, on average": 0.16}, "ωB97M-V_spin_on_the_centre": 4.42, "most_positive_proton": {"on": "O", "ωB97M-V_charge_e": 0.46, "B3LYP-D4_bond_length_Å": 0.974}, "ωB97M-V_levels_eV": {"highest filled": -12.939, "lowest empty": -2.692}, "ωB97M-V_dipole_D": 3.85, "ωB97M-V_SMD_solvation_energy_kJ_per_mol": -1959.8, "B3LYP-D4_zero_point_energy_kJ_per_mol": 389.2, "symmetry_number": 24, "searched": {"relaxations by the learned potential": 264, "constitutions ranked by DFT": 7, "forms that DFT began to relax": 4}, "its_clusters_with_outer_waters": [{"hydrogen_bonds_given_to_the_outer_waters": 12, "hydrogen_bonds_taken_from_them": 2, "ωB97M-V_charge_on_them_e": 1.03, "B3LYP-D4_bonds_to_the_centre_Å": {"H₂O": [2.023, 2.024, 2.038, 2.044, 2.055, 2.057]}, "ωB97M-V_chemical_potential_less_that_with_no_outer_waters_kJ_per_mol": -102.1}, {"hydrogen_bonds_given_to_the_outer_waters": 12, "hydrogen_bonds_taken_from_them": 1, "ωB97M-V_charge_on_them_e": 1.04, "B3LYP-D4_bonds_to_the_centre_Å": {"H₂O": [2.01, 2.022, 2.025, 2.03, 2.066, 2.083]}, "ωB97M-V_chemical_potential_less_that_with_no_outer_waters_kJ_per_mol": -101.3}, {"hydrogen_bonds_given_to_the_outer_waters": 12, "hydrogen_bonds_taken_from_them": 1, "ωB97M-V_charge_on_them_e": 1.06, "B3LYP-D4_bonds_to_the_centre_Å": {"H₂O": [2.021, 2.022, 2.025, 2.046, 2.066, 2.074]}, "ωB97M-V_chemical_potential_less_that_with_no_outer_waters_kJ_per_mol": -102.6}]}, {"species": "C₃H₃N₂⁻", "spin": "singlet", "ωB97M-V_most_negative_donor's_charge_e": -0.42, "ωB97M-V_levels_eV": {"highest filled": -8.296, "lowest empty": 1.529}, "ωB97M-V_dipole_D": 5.04, "ωB97M-V_SMD_solvation_energy_kJ_per_mol": -266.8, "B3LYP-D4_zero_point_energy_kJ_per_mol": 150.2, "symmetry_number": 2, "searched": {"relaxations by the learned potential": 132, "constitutions ranked by DFT": 1, "forms that DFT began to relax": 1}, "its_clusters_with_outer_waters": [{"hydrogen_bonds_given_to_the_outer_waters": 0, "hydrogen_bonds_taken_from_them": 4, "ωB97M-V_charge_on_them_e": -0.35, "ωB97M-V_chemical_potential_less_that_with_no_outer_waters_kJ_per_mol": -16.6}, {"hydrogen_bonds_given_to_the_outer_waters": 0, "hydrogen_bonds_taken_from_them": 4, "ωB97M-V_charge_on_them_e": -0.35, "ωB97M-V_chemical_potential_less_that_with_no_outer_waters_kJ_per_mol": -19.3}, {"hydrogen_bonds_given_to_the_outer_waters": 0, "hydrogen_bonds_taken_from_them": 4, "ωB97M-V_charge_on_them_e": -0.35, "ωB97M-V_chemical_potential_less_that_with_no_outer_waters_kJ_per_mol": -20.1}]}, {"species": "[Fe(C₃H₄N₂)(OH)(H₂O)₄]²⁺", "spin": "sextet", "spins_tried": ["sextet"], "ωB97M-V_⟨S²⟩": 8.757, "coordination_number": 6, "shape": "octahedral", "opposite_each_other": ["H₂O and H₂O", "H₂O and OH", "H₂O and ring N of C₃H₄N₂"], "bonds_to_the_centre": [{"donor": "ring N of C₃H₄N₂", "B3LYP-D4_lengths_Å": [2.068], "ωB97M-V_bond_orders": [0.3]}, {"donor": "OH", "B3LYP-D4_lengths_Å": [1.834], "ωB97M-V_bond_orders": [0.7]}, {"donor": "H₂O", "B3LYP-D4_lengths_Å": [2.103, 2.114, 2.119, 2.192], "ωB97M-V_bond_orders": [0.21, 0.2, 0.2, 0.15]}], "ωB97M-V_charges_e": {"Fe": 1.89, "C₃H₄N₂": 0.18, "H₂O, on average": 0.12, "OH": -0.55}, "ωB97M-V_spin_on_the_centre": 4.29, "the_ligands'_movable_protons_are_on": {"ring N": 1}, "most_positive_proton": {"on": "O", "ωB97M-V_charge_e": 0.446, "B3LYP-D4_bond_length_Å": 0.973}, "ωB97M-V_levels_eV": {"highest filled": -10.101, "lowest empty": -1.579}, "ωB97M-V_dipole_D": 14.7, "ωB97M-V_SMD_solvation_energy_kJ_per_mol": -899.6, "B3LYP-D4_zero_point_energy_kJ_per_mol": 483.7, "symmetry_number": 1, "searched": {"relaxations by the learned potential": 704, "constitutions ranked by DFT": 55, "forms that DFT began to relax": 18}, "B3LYP-D4_harmonic_wavenumbers_cm⁻¹": "29 50 58 81 95 118 126 136 150 163 165 173 186 193 210 218 226 235 266 307 337 349 376 396 431 438 549 576 592 604 627 633 642 661 694 788 906 919 947 960 1055 1067 1132 1203 1281 1383 1435 1524 1550 1565 1569 1575 1589 3266 3274 3284 3552 3728 3730 3735 3738 3782 3803 3805 3815 3815", "B3LYP-D4_atoms_Å": "Fe 0.000 0.000 0.000; C -1.016 0.307 -4.079; C -2.061 -0.543 -3.713; C -1.885 -0.761 -2.341; N -0.804 -0.089 -1.903; N -0.295 0.550 -2.973; H -0.741 0.747 -5.036; H -2.839 -0.944 -4.356; H -2.469 -1.361 -1.647; O -1.066 1.791 0.385; O 1.127 0.369 1.750; O 1.379 -1.520 -0.458; O -1.185 -1.112 0.850; O 1.473 1.344 -0.911; H 2.152 -1.584 0.129; H 1.648 1.188 1.804; H -1.980 -0.748 1.272; H 2.398 1.049 -0.870; H -1.218 2.380 -0.374; H 1.470 2.265 -0.603; H 0.659 0.280 2.597; H 0.539 1.127 -2.857; H 1.725 -1.558 -1.366; H -0.700 2.351 1.091", "its_clusters_with_outer_waters": [{"hydrogen_bonds_given_to_the_outer_waters": 8, "hydrogen_bonds_taken_from_them": 2, "ωB97M-V_charge_on_them_e": 0.58, "B3LYP-D4_bonds_to_the_centre_Å": {"ring N of C₃H₄N₂": [2.11], "OH": [1.882], "H₂O": [2.048, 2.096, 2.101, 2.148]}, "ωB97M-V_chemical_potential_less_that_with_no_outer_waters_kJ_per_mol": -40.9}], "the_first_cluster's_B3LYP-D4_atoms_Å": "Fe 0.000 0.000 0.000; C -0.867 0.406 -4.133; C -2.023 -0.306 -3.819; C -1.933 -0.548 -2.438; N -0.802 -0.016 -1.952; N -0.171 0.553 -2.992; H -0.497 0.812 -5.073; H -2.817 -0.608 -4.496; H -2.618 -1.073 -1.776; O -1.167 1.698 0.386; O 1.076 0.389 1.763; O 1.189 -1.592 -0.495; O -1.283 -1.139 0.776; O 1.451 1.310 -0.890; H 1.586 -2.131 0.242; H 2.030 0.087 1.775; H -2.098 -0.709 1.077; H 2.407 1.073 -0.775; H -1.293 2.298 -0.400; H 1.366 2.276 -0.665; H 0.689 0.098 2.633; H 0.712 1.036 -2.813; H 1.868 -1.506 -1.224; H -0.756 2.268 1.088; O 4.016 0.508 -0.589; H 3.990 0.095 0.313; H 4.770 1.117 -0.599; O 1.111 3.914 -0.301; H 1.877 4.531 -0.385; H 0.861 3.898 0.643; O -1.274 3.502 -1.596; H -0.381 3.804 -1.308; H -1.150 3.147 -2.490; O 0.276 3.032 2.271; H 0.822 2.220 2.216; H -0.253 2.910 3.090; O 4.979 -0.153 4.104; H 4.618 -0.613 4.879; H 4.972 0.784 4.356; O 3.066 -1.340 -2.361; H 3.559 -0.642 -1.869; H 2.723 -0.900 -3.154; O -1.239 2.234 4.485; H -1.160 2.672 5.348; H -2.193 2.203 4.307; O 3.537 -0.608 1.813; H 4.046 -0.463 2.647; H 3.217 -1.539 1.826; O -0.280 -2.622 2.816; H -0.182 -1.902 3.470; H -0.697 -2.156 2.045; O 2.114 -2.939 1.631; H 2.357 -3.873 1.548; H 1.262 -2.908 2.152; O 0.111 -0.180 4.218; H 0.837 -0.155 4.860; H -0.420 0.633 4.394; O 3.229 5.638 -0.600; H 3.905 5.526 0.088; H 3.703 5.481 -1.432"}], "run_times": ["a search by a learned potential (OrbMol-v2, with a cheap continuum), with single points by B3LYP-D4 in C-PCM water in PySCF, 4 runs (3 to 27 atoms): 18 to 699 s each on 8 vCPUs (AMD EPYC, Intel Xeon).", "relaxation of the likeliest forms by B3LYP-D4 in C-PCM water, in PySCF (22 atoms): 554 s on 8 vCPUs (AMD EPYC).", "a search by a learned potential (OrbMol-v2, with a cheap continuum), with single points and forces by B3LYP-D4 in C-PCM water in PySCF, 3 runs (22 to 27 atoms): 166 to 1,821 s each on 8 vCPUs (AMD EPYC).", "relaxation of the likeliest forms by B3LYP-D4 in C-PCM water, in PySCF, 2 runs (3 to 8 atoms): 17 to 24 s each on 4 vCPUs (AMD EPYC).", "vibrations by B3LYP-D4 in C-PCM water, in PySCF, 2 runs (3 to 8 atoms): 5 to 60 s each on 4 vCPUs (AMD EPYC).", "def2-TZVPD single points in PySCF, in four functionals in SMD water, and in ωB97M-V also in C-PCM and a vacuum, 9 runs (3 to 27 atoms): 11 to 1,828 s each on 4 vCPUs (AMD EPYC, Intel Xeon).", "vibrations by B3LYP-D4 in C-PCM water, in PySCF, 2 runs (19 to 24 atoms): 302 to 1,063 s each on 16 vCPUs (AMD EPYC).", "a search of outer waters by a learned potential (OrbMol-v2, with a cheap continuum), 7 runs (44 to 60 atoms): 581 to 1,110 s each on 32 vCPUs (AMD EPYC, Intel Xeon).", "relaxation with outer waters by B3LYP-D4 in C-PCM water, in PySCF, 6 runs (44 to 55 atoms): 412 to 1,444 s each on 16 vCPUs (AMD EPYC, Intel Xeon).", "vibrations with outer waters by B3LYP-D4 in C-PCM water, in PySCF, 16 runs (44 to 60 atoms): 1,230 to 2,530 s each on 32 vCPUs (AMD EPYC, Intel Xeon).", "def2-TZVPD single points in PySCF, in three functionals in SMD water, 6 runs (44 to 55 atoms): 518 to 1,897 s each on 16 vCPUs (AMD EPYC).", "relaxation of the likeliest forms by B3LYP-D4 in C-PCM water, in PySCF, 2 runs (24 to 27 atoms): 1,004 to 1,183 s each on 16 vCPUs (AMD EPYC, Intel Xeon).", "a search by a learned potential (OrbMol-v2, with a cheap continuum and a closed-shell stand-in for the centre), with single points and forces by B3LYP-D4 in C-PCM water in PySCF (24 atoms): 830 s on 8 vCPUs (AMD EPYC).", "relaxation with outer waters by B3LYP-D4 in C-PCM water, in PySCF (60 atoms): 926 s on 32 vCPUs (AMD EPYC).", "def2-TZVPD single points in PySCF, in three functionals in SMD water (60 atoms): 1,564 s on 32 vCPUs (AMD EPYC)."]}